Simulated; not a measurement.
{"formula": "CaMg2", "space_group": "P6_3/mmc", "property": "relaxed structure and ground state", "method": {"name": "SCAN", "program": "VASP 6.6.1", "in_general": "The crystal is relaxed with density functional theory in VASP, a plane-wave PAW code, using SCAN, a meta-GGA functional, with spin. DFT starts from a learned potential's guess (PET-MAD or PET-OMat) where that lies near the starting structure, and from the starting structure too where the guess goes far. A few collinear magnetic orders are tried wherever a moment survives, and the relaxation keeps the starting symmetry unless such an order lowers it. All this is at 0 K, for perfectly ordered crystals, without zero-point energy, spin–orbit coupling, a Hubbard U or long-range dispersion forces. VASP gives the energies, forces and stresses, and our own optimiser moves the atoms and the cell, with the stress corrected for the finite cutoff."}, "structure": {"cell": {"a": 6.227, "c": 9.992}, "sites": [["Ca", "4f", "1/3", "2/3", 0.0616], ["Mg", "2a", 0, 0, 0], ["Mg", "6h", 0.8312, 0.6624, 0.25]], "relaxed_in": "SCAN", "starting_structure": "a measured one from the Crystallography Open Database", "before_relaxation": {"space_group": "P6_3/mmc", "cell": {"a": 6.261, "c": 10.157}, "sites": [["Ca", "4f", "1/3", "2/3", 0.0619], ["Mg", "2a", 0, 0, 0], ["Mg", "6h", 0.8313, 0.6626, 0.25]]}}, "values": {"volume_Å3_per_atom": 27.96, "density_g_per_cm3": 1.76, "formation_energy_eV_per_atom": -0.112, "band_gap_eV": 0.0, "magnetic_order": "none"}, "measured": ["Measured at an unlisted temperature: a = 6.261 Å and c = 10.157 Å (Amerioun et al., Inorganic Chemistry, 2003; COD 4313238). The relaxed volume is 2.7% smaller. In the measured cell, the relaxed fractional coordinates put every atom within 0.01 Å of its measured place."], "notes_on_the_results": {"notes": ["Relaxed CaMg₂: space group P6_3/mmc, 12 atoms in the primitive cell, 27.96 Å³ per atom, 1.76 g/cm³", "Neighbours: Ca has 12 Mg (3 at 3.58, 6 at 3.64 and 3 at 3.65 Å) and 4 Ca (1 at 3.77 and 3 at 3.80 Å). Mg1 has 6 Mg at 3.09 Å and 6 Ca at 3.65 Å [icosahedron]. Mg2 has 6 Mg (2 at 3.07, 2 at 3.09 and 2 at 3.15 Å) and 6 Ca (2 at 3.58 and 4 at 3.64 Å) [icosahedron].", "Formation energy: −0.112 eV per atom, from fcc Ca (space group Fm-3m) and hcp Mg (space group P6_3/mmc).", "Magnetism: no moments survive from a start with parallel spins.", "Band gap (SCAN): none, so it is a metal. The density of states at the Fermi level, averaged over about 0.1 eV, is 0.53 per eV per atom."]}, "run_times": {"this_calculation": ["VASP, SCAN single point, 2 runs (12 atoms): 4.0 min (196 k-points) and 45 min (18 k-points, spin-polarised, light settings) on 4 vCPUs (AMD EPYC).", "The learned potential PET-OMat, finite-difference Hessian to precondition DFT's relaxation, 2 runs (12 atoms): 7 to 8 s each on 4 vCPUs (Intel Xeon).", "VASP, SCAN relaxation, 2 runs (12 atoms, 4 steps): 4.3 min (75 k-points) and 12 min (196 k-points) on 16 vCPUs (AMD EPYC).", "VASP, SCAN single point with band energies (12 atoms, 196 k-points, bands at 60 k-points): 3.4 min on 16 vCPUs (AMD EPYC).", "Together these used 8.4 vCPU-hours."]}}